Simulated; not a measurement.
{"material": "amorphous SiO₂/largely crystalline HfO₂ with an oxide layer of 50% Dy and 50% Pr", "family": "dipole layers between amorphous silica and largely crystalline hafnia", "design": {"dopant": "Pr", "codopant": "Dy", "share": 50}, "added_cations_1e14_per_cm2": {"Dy": 3.63, "Pr": 3.63}, "method": "Learned potentials made this structure. NEP89 quenched the two films, and PET-MAD relaxed them, and then, with every mass set to 25 u, melted the middle of the stack at 5000 K, held it at 3200 K for 4.5 ps, cooled it to 1400 K in 9 ps and then to 100 K, and relaxed it. r²SCAN in our DFT code at 500 eV (PAW, Γ point, dipole correction) then relaxed it for up to 12 steps, towards 0.12 eV/Å. Atoms tagged 0 stayed where the potentials put them, and those tagged 2 moved as one body. The undoped stacks' and crystalline oxides' values were calculated beforehand in our DFT code, with the same PAW files. A threshold shift is the vacuum step of a blank, which is the same stack with a layer of HfO₂, less this stack's. The learned potential is poor for open 4f shells, so it melted Y in place of Dy, and only the DFT relaxation tells the two apart. There Dy is trivalent, with its 4f electrons held in the core, so their levels are left out of the gap. The learned potential is poor for open 4f shells, so it melted La in place of Pr, and only the DFT relaxation tells the two apart. There Pr is trivalent, with its 4f electrons held in the core, so their levels are left out of the gap.", "check_against_measurements": "This method missed its check: for six elements, differences between mean shifts were 0.32 V off, where 0.25 was allowed and predicting no change gives 0.44. That supports a large change's direction, and not its size. The other quantities are unchecked. Measured with Dy alone, in other stacks: about −0.25 V from a 1 nm cap, of which an unknown share reached the interface (Van Elshocht et al., Journal of Vacuum Science and Technology B 27, 209, 2009). No measured shift was compared for Pr.", "limits": "There is no silicon channel, gate metal or fixed charge, and the layer was put at the interface by hand. The potentials have no explicit long-range electrostatics. PET-MAD's energies favour large dipoles more than r²SCAN's do, so it probably exaggerates differences between layers. The slab's free faces can set its gap. The melt's height is fixed by an assumed volume for each oxide, which the added thickness mostly repeats.", "note": "This is one small glass. Its step scatters from glass to glass by 0.6 to 1.2 V, depending on the layer, so only the mean of many is a prediction. A state's shares are as our DFT code divides it among the atoms, and another division would give other shares.", "caution": "Some of these results are doubtful; see the notes after them.", "zero_of_the_shifts": "The blank only adds HfO₂ to HfO₂, which should shift nothing, yet its vacuum step lies 0.26 ± 0.05 V from that of the stack with no layer, for an unknown cause. So the zero of these shifts is unsure by about that much, and those from the blank were mostly more negative than the measured ones.", "threshold_shift_of_all_cells_V": {"mean": -0.549, "standard_error": 0.068, "cells": 128, "mean_from_the_stack_with_no_layer": -0.284}, "r2SCAN": {"vacuum_step_hafnia_less_silica_eV": -1.675, "slab_gap_eV": 3.777, "highest_filled_state_shares": {"O": 0.95, "Si": 0.04, "Hf": 0.0, "Pr": 0.01, "Dy": 0.0}, "lowest_empty_state_shares": {"O": 0.4, "Si": 0.0, "Hf": 0.59, "Pr": 0.0, "Dy": 0.0}, "threshold_shift_V": -0.183, "largest_force_left_eV_per_angstrom": 1.18, "dopants": {"Dy": {"effective_coordination_number": 4.78, "oxygen_bond_angstrom": 2.249, "share_of_its_oxygens_on_Si": 0.75, "share_of_its_oxygens_on_Hf": 0.3}, "Pr": {"effective_coordination_number": 4.65, "oxygen_bond_angstrom": 2.368, "share_of_its_oxygens_on_Si": 0.65, "share_of_its_oxygens_on_Hf": 0.25}}, "Si_O_Si_bridges": 37, "oxygens_on_one_Si": 22, "O_O_bonds": 0}, "structure_from_the_learned_potentials": {"cell_angstrom": [10.5, 10.5, 30.0], "elements": "O O Si O Si O O O O O Si Si O O O O O O O Si O O Si O O O O O Si O O O O Si O Si O Si O O Si O O O Si O O O Si O Si Si Si Si Si O O O O O O O O O Si Si Si Si O Si O Si Hf O O O Hf Hf O O O O O O Hf Hf O O O O O O O O O O O O O O O Hf Hf O O Hf Hf O O Hf Hf O O O Hf O O Hf Hf Hf O Hf O O O O O Hf O O Hf Hf O Hf O O O O Hf Hf O O Hf Hf Pr O Pr O O O Dy O Pr Dy O Dy O O Pr O O Dy O O", "tags": "00010011011110000011101100110101000001010110010010111111110011111000000011221221212122212111122122222211211112222122112211212112221121111212111211111111111111111111", "positions_angstrom": [[3.497, 2.172, 6.598], [4.709, 10.22, 8.925], [0.591, 2.062, 8.96], [7.378, 2.526, 9.61], [2.102, 1.363, 6.608], [1.678, 7.81, 5.5], [0.744, 2.435, 10.5], [3.431, 3.898, 15.769], [9.574, 1.588, 8.616], [8.733, 0.448, 10.788], [7.22, 4.049, 9.973], [6.486, 7.396, 11.503], [6.893, 6.398, 12.733], [1.025, 2.388, 5.942], [9.637, 4.157, 6.691], [4.038, 8.484, 6.152], [7.383, 0.137, 8.567], [5.687, 0.768, 6.758], [5.002, 7.019, 10.984], [7.116, 4.792, 12.842], [8.68, 4.701, 10.228], [10.448, 8.305, 9.233], [4.634, 1.025, 9.93], [7.704, 7.261, 10.423], [1.365, 6.654, 7.88], [8.922, 6.267, 8.311], [10.246, 6.457, 10.862], [2.4, 7.824, 10.148], [2.509, 8.99, 6.258], [6.524, 0.293, 13.699], [2.26, 10.498, 5.732], [5.799, 0.846, 11.091], [4.19, 7.248, 8.528], [8.236, 1.189, 9.435], [9.948, 6.637, 5.965], [6.011, 10.142, 7.899], [7.526, 5.428, 6.271], [3.693, 6.802, 10.036], [5.747, 3.474, 6.672], [6.266, 4.196, 14.092], [4.978, 2.168, 7.212], [0.974, 4.65, 12.86], [1.479, 10.364, 12.155], [4.911, 2.234, 8.855], [9.001, 5.64, 6.819], [7.594, 0.28, 16.004], [5.216, 6.1, 6.632], [1.629, 1.094, 8.156], [2.848, 0.684, 12.299], [0.963, 3.523, 8.319], [10.187, 4.577, 13.874], [8.958, 6.322, 9.921], [0.991, 9.646, 16.029], [3.105, 4.959, 16.967], [6.705, 9.774, 15.091], [3.067, 5.378, 10.545], [1.144, 10.408, 20.833], [2.9, 1.923, 13.378], [6.573, 4.87, 8.725], [2.074, 9.091, 7.81], [6.469, 4.203, 11.43], [4.329, 6.12, 16.95], [3.289, 1.229, 10.776], [5.269, 9.333, 15.611], [5.699, 10.312, 12.354], [6.244, 4.941, 7.118], [4.938, 7.596, 7.16], [1.471, 7.997, 8.806], [6.199, 8.6, 7.432], [1.042, 6.544, 6.281], [1.518, 5.007, 5.998], [0.704, 3.779, 6.717], [9.746, 9.401, 20.394], [9.857, 5.494, 18.83], [6.344, 6.478, 22.685], [9.844, 3.955, 22.495], [6.571, 3.821, 20.346], [8.094, 5.362, 22.977], [8.09, 9.242, 24.431], [8.272, 8.021, 20.053], [6.344, 3.953, 22.493], [8.332, 2.854, 19.952], [2.844, 6.477, 22.687], [7.956, 10.402, 20.846], [4.594, 5.363, 22.977], [1.092, 0.115, 22.963], [8.097, 6.803, 24.497], [3.394, 4.435, 18.509], [9.843, 1.234, 22.677], [4.646, 10.345, 20.845], [0.715, 7.997, 20.007], [1.16, 5.048, 20.885], [6.42, 5.02, 18.7], [4.591, 9.242, 24.435], [4.594, 6.802, 24.5], [9.939, 0.228, 18.928], [6.341, 9.206, 22.482], [4.592, 3.989, 24.446], [9.844, 6.48, 22.675], [4.592, 1.547, 24.492], [9.844, 9.208, 22.48], [6.345, 7.952, 24.068], [4.649, 6.322, 19.182], [3.096, 1.56, 17.585], [2.844, 9.203, 22.481], [8.023, 6.539, 18.686], [9.872, 4.136, 20.3], [3.014, 1.915, 20.152], [10.305, 3.224, 14.775], [1.093, 5.363, 22.976], [9.844, 7.95, 24.062], [1.094, 3.989, 24.448], [1.093, 1.546, 24.494], [5.763, 2.366, 19.277], [2.844, 7.952, 24.068], [2.843, 1.229, 22.676], [7.587, 8.478, 14.683], [4.414, 0.886, 19.049], [9.844, 2.696, 24.075], [6.343, 2.695, 24.073], [2.834, 9.929, 18.898], [9.022, 7.488, 15.592], [8.092, 3.988, 24.45], [8.07, 5.274, 20.791], [2.842, 3.953, 22.492], [6.197, 7.548, 18.772], [2.774, 7.057, 19.067], [4.592, 0.113, 22.961], [1.089, 6.801, 24.497], [6.343, 1.23, 22.679], [1.377, 0.979, 18.899], [2.683, 3.816, 20.318], [8.093, 1.546, 24.496], [2.7, 8.703, 20.414], [9.503, 7.689, 17.579], [2.323, 10.0, 15.141], [9.891, 5.994, 14.618], [1.092, 9.241, 24.434], [0.839, 6.925, 18.238], [8.093, 0.116, 22.962], [0.791, 2.894, 19.448], [7.48, 2.978, 16.546], [6.312, 9.027, 20.298], [2.843, 2.695, 24.071], [3.485, 4.706, 13.264], [3.504, 6.559, 14.155], [8.175, 2.153, 14.658], [7.659, 6.248, 16.613], [4.123, 10.147, 12.676], [10.225, 9.11, 15.192], [2.325, 1.761, 15.557], [0.759, 0.601, 16.79], [10.212, 9.327, 11.275], [0.946, 4.607, 10.639], [1.641, 5.591, 16.926], [3.554, 8.108, 15.627], [4.584, 7.782, 20.646], [4.588, 4.898, 20.756], [7.846, 1.204, 18.279], [8.668, 4.294, 13.084], [6.079, 10.234, 18.682], [6.228, 4.707, 16.378], [1.552, 8.37, 16.915], [6.444, 8.924, 11.97]]}, "structure_after_r2SCAN": {"cell_angstrom": [10.5, 10.5, 30.0], "elements": "O O Si O Si O O O O O Si Si O O O O O O O Si O O Si O O O O O Si O O O O Si O Si O Si O O Si O O O Si O O O Si O Si Si Si Si Si O O O O O O O O O Si Si Si Si O Si O Si Hf O O O Hf Hf O O O O O O Hf Hf O O O O O O O O O O O O O O O Hf Hf O O Hf Hf O O Hf Hf O O O Hf O O Hf Hf Hf O Hf O O O O O Hf O O Hf Hf O Hf O O O O Hf Hf O O Hf Hf Pr O Pr O O O Dy O Pr Dy O Dy O O Pr O O Dy O O", "tags": "00010011011110000011101100110101000001010110010010111111110011111000000011221221212122212111122122222211211112222122112211212112221121111212111211111111111111111111", "positions_angstrom": [[3.497, 2.172, 6.598], [4.709, 10.22, 8.925], [0.591, 2.062, 8.96], [7.387, 2.528, 9.57], [2.102, 1.363, 6.608], [1.678, 7.81, 5.5], [0.71, 2.498, 10.49], [3.039, 3.889, 15.337], [9.574, 1.588, 8.616], [8.679, 0.453, 10.806], [7.206, 4.036, 9.942], [6.417, 7.376, 11.427], [7.028, 6.365, 12.58], [1.025, 2.388, 5.942], [9.637, 4.157, 6.691], [4.038, 8.484, 6.152], [7.383, 0.137, 8.567], [5.687, 0.768, 6.758], [4.956, 6.868, 10.98], [6.874, 4.725, 12.749], [8.638, 4.737, 10.266], [10.448, 8.305, 9.233], [4.583, 1.032, 9.883], [7.585, 7.328, 10.287], [1.365, 6.654, 7.88], [8.922, 6.267, 8.311], [10.082, 6.559, 10.93], [2.396, 7.788, 10.14], [2.509, 8.99, 6.258], [6.287, 0.285, 13.623], [2.26, 10.498, 5.732], [5.698, 0.887, 11.08], [4.19, 7.248, 8.528], [8.236, 1.189, 9.435], [9.948, 6.637, 5.965], [6.011, 10.142, 7.899], [7.526, 5.428, 6.271], [3.654, 6.744, 10.006], [5.747, 3.474, 6.672], [5.655, 4.387, 13.794], [4.978, 2.168, 7.212], [0.682, 4.575, 12.689], [1.321, 10.33, 11.898], [4.911, 2.234, 8.855], [9.001, 5.64, 6.819], [7.293, 0.04, 15.918], [5.216, 6.1, 6.632], [1.629, 1.094, 8.156], [2.678, 0.643, 12.079], [0.963, 3.523, 8.319], [9.94, 4.456, 13.733], [8.863, 6.372, 9.913], [0.413, 9.598, 15.428], [2.636, 4.961, 16.489], [6.236, 9.729, 14.997], [2.972, 5.332, 10.492], [0.584, 10.37, 20.309], [2.687, 1.909, 13.109], [6.573, 4.87, 8.725], [2.074, 9.091, 7.81], [6.336, 4.175, 11.303], [3.837, 6.12, 16.51], [3.173, 1.194, 10.601], [4.73, 9.487, 15.443], [5.524, 10.288, 12.255], [6.244, 4.941, 7.118], [4.938, 7.596, 7.16], [1.471, 7.997, 8.806], [6.199, 8.6, 7.432], [1.042, 6.544, 6.281], [1.518, 5.007, 5.998], [0.704, 3.779, 6.717], [9.199, 9.348, 19.871], [9.322, 5.466, 18.313], [5.773, 6.438, 22.16], [9.273, 3.914, 21.97], [5.997, 3.791, 19.864], [7.523, 5.322, 22.452], [7.519, 9.201, 23.906], [7.708, 7.996, 19.562], [5.773, 3.913, 21.968], [7.755, 2.837, 19.555], [2.273, 6.437, 22.161], [7.392, 10.381, 20.31], [4.022, 5.323, 22.452], [0.521, 0.075, 22.438], [7.526, 6.762, 23.972], [2.89, 4.414, 18.032], [9.272, 1.194, 22.152], [4.035, 10.318, 20.321], [0.158, 7.959, 19.478], [0.603, 5.023, 20.362], [5.873, 4.992, 18.251], [4.02, 9.202, 23.91], [4.023, 6.762, 23.975], [9.383, 0.184, 18.414], [5.77, 9.165, 21.956], [4.021, 3.948, 23.921], [9.273, 6.44, 22.15], [4.021, 1.506, 23.966], [9.273, 9.168, 21.954], [5.774, 7.912, 23.542], [4.094, 6.299, 18.677], [2.431, 1.568, 17.106], [2.273, 9.163, 21.956], [7.475, 6.487, 18.217], [9.323, 4.115, 19.782], [2.43, 1.881, 19.649], [10.258, 3.098, 14.623], [0.522, 5.322, 22.451], [9.273, 7.91, 23.537], [0.523, 3.949, 23.923], [0.522, 1.506, 23.969], [5.177, 2.355, 18.762], [2.273, 7.911, 23.543], [2.272, 1.189, 22.15], [6.911, 8.341, 14.528], [3.817, 0.859, 18.527], [9.273, 2.656, 23.55], [5.772, 2.655, 23.548], [2.252, 9.908, 18.352], [8.488, 7.38, 15.168], [7.521, 3.948, 23.924], [7.511, 5.267, 20.267], [2.271, 3.913, 21.967], [5.662, 7.514, 18.266], [2.223, 7.06, 18.54], [4.021, 0.073, 22.436], [0.518, 6.761, 23.972], [5.772, 1.19, 22.154], [0.788, 0.958, 18.364], [2.122, 3.781, 19.808], [7.522, 1.506, 23.97], [2.143, 8.692, 19.884], [8.933, 7.682, 17.091], [1.817, 9.991, 14.69], [9.551, 5.879, 14.393], [0.521, 9.201, 23.908], [0.305, 6.887, 17.705], [7.522, 0.076, 22.437], [0.215, 2.862, 18.941], [7.184, 2.834, 16.14], [5.74, 8.976, 19.784], [2.272, 2.655, 23.546], [3.348, 4.667, 12.98], [3.2, 6.651, 13.74], [8.272, 1.724, 14.556], [7.194, 6.044, 16.161], [3.938, 10.101, 12.509], [9.701, 9.035, 14.475], [1.721, 1.832, 15.069], [0.051, 0.562, 16.15], [10.045, 9.178, 11.304], [0.803, 4.668, 10.508], [1.145, 5.527, 16.457], [3.09, 8.14, 15.199], [4.019, 7.761, 20.134], [4.021, 4.872, 20.267], [7.262, 1.145, 18.0], [8.319, 3.986, 13.16], [5.472, 10.199, 18.212], [5.75, 4.469, 16.035], [0.919, 8.321, 16.35], [6.278, 8.905, 11.865]]}, "notes_on_the_results": {"known_limit": "Where our DFT code holds a lanthanide's 4f shell in the core, it uses pslibrary's PAW files with an added f projector. That projector was set by agreement with VASP, so a repeat in VASP isn't wholly independent. "}, "run_times": ["melt and quench of 2 cells with the learned potential PET-MAD, 64 runs (164 atoms): 3,172 to 6,674 s each on 4 vCPUs (AMD EPYC, Intel Xeon).", "r²SCAN relaxation in our DFT code, 128 runs (164 atoms): 151 to 1,107 s each on 16 vCPUs (AMD EPYC, Intel Xeon).", "HSE06 single point in our DFT code, 4 runs (164 atoms): 592 to 872 s each on 16 vCPUs (AMD EPYC, Intel Xeon)."]}